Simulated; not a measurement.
{"formula": "Zn2Si2AsP3", "space_group": "C2", "property": "Pockels effect", "method": {"name": "r²SCAN perturbation theory for χ⁽²⁾, the Raman tensors, the Born charges and the vibrations at Γ, in a clamped cell at 0 K and at low optical frequency", "program": "The DFT code, with our own scripts for combining those by Veithen, Gonze and Ghosez's formula", "known_error": "The error of these figures isn't known, since our tests against measurement counted no such run."}, "notes": ["The remaining notes are on the crystal's structure and ground state.", "The gap in r²SCAN is typically 20 to 30% too narrow, by our tests."], "caution": "Some of these results are doubtful; see the notes after them.", "structure": {"cell": {"a": 11.867, "b": 5.424, "c": 5.443, "beta": 116.99}, "sites": [["Zn", "4c", 0.1287, 0, 0.8704], ["Si", "4c", 0.1269, 0.5136, 0.3824], ["As", "2a", 0, 0.2698, 0], ["P", "2b", 0, 0.7427, 0.5], ["P", "4c", 0.2499, 0.7595, 0.268]], "relaxed_in": "r²SCAN", "starting_structure": "a calculated one from the Materials Project"}, "values": {"largest_r_pm_per_V": null, "largest_n3r_pm_per_V": null, "largest_n3r_over_the_permittivity_along_the_field_pm_per_V": null}, "ground_state": {"method": "r²SCAN", "program": "dft", "energy_above_hull_meV_per_atom": 4, "magnetic_order": "none"}, "notes_on_the_results": {"notes": ["This run failed a check, so its figures are only in these notes, as calculated, and aren't given as values. The program's own bound on the numerical error of its third-order response, in r²SCAN, stayed over a quarter of the largest entry on the meshes that were tried.", "The electrons' response keeps r²SCAN's own gap, which is about 1.5 eV on its k-mesh, though a mesh can miss the band edges. The cell is clamped, as above its acoustic resonances, so the part that a piezoelectric strain adds is left out.", "r in pm/V, with its electrons' and its ions' parts in brackets, and x along a, y along b and z normal to both: r₁₂ = −1.79 (−1.91, +0.13), r₆₁ = −1.78 (−1.94, +0.16), r₃₂ = +1.72 (+1.84, −0.12), r₄₃ = +1.71 (+1.85, −0.14), r₄₁ = +1.51 (+1.58, −0.07), r₅₂ = +1.48 (+1.54, −0.07), and the other independent entries are smaller.", "The largest coefficient for any polarisation of the light and direction of the field is 2.68 pm/V, for light polarised at θ = 73° from z and φ = 143° from x, and a field at θ = 75° from z and φ = 143° from x. The clamped permittivity along that field is 11.6.", "Of that coefficient, taken as positive, the electrons give +2.88 pm/V and the ions −0.21. The ions' largest parts come from the vibrations at 184 cm⁻¹ (−0.12 pm/V, with its kinetic energy 39% on Zn, 30% on P and 29% on Si) and 167 cm⁻¹ (−0.07 pm/V, with 29% on Zn, 28% on Si, 25% on P and 18% on As).", "The electrons' refractive index n at low frequency is 3.119 for light polarised along b; 3.120 at θ = 18° from z and φ = 180° from x; 3.151 at θ = 72° from z and φ = 0° from x (x lies along a, and z is normal to a and b). A field E changes the refractive index n by −n³rE/2.", "The product n³r reaches 82.3 pm/V, for about the same light and field as r.", "The ratio of n³r to the clamped permittivity along the field reaches 7.09 pm/V, for about the same light and field as r.", "The k-points, the basis and the real-space grids leave an error of up to about 42% of the largest entry of χ⁽²⁾ or of the Raman tensors. That is the program's own bound, whose part from the k-points was 2 to 25 times the true error in our tests."]}, "run_times": {"this_property": ["r²SCAN DFPT Raman tensors and χ⁽²⁾ with their ground state, 2 runs (8 atoms, 6×6×6 non-uniform k-mesh for the field's response in a reduced basis): 4.5 min (5×5×5 k-mesh) and 5.9 min (6×6×6 k-mesh) on 16 vCPUs (AMD EPYC).", "r²SCAN DFPT Γ-point phonons, permittivity and Born charges with their ground state (8 atoms, 128 k-points, 320-point k-mesh for the field's response in a reduced basis): 3.0 min on 16 vCPUs (Intel Xeon).", "Together these used 3.6 vCPU-hours."]}}